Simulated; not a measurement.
{"what": "The passage of one Ca atom through monolayer 1T-HfS₂ with no defect.", "series": ["Metals through monolayer 1T-HfS₂ with no defect (the metal changes)", "Ca through openings in monolayer 1T-HfS₂ (the opening changes)", "Ca through sheets with no defect (the sheet changes)"], "method": "Plane-wave PAW DFT in our DFT code, with a smooth cutoff about 330 eV, Gaussian smearing of 0.01 eV, a dipole correction and a search for lower electronic states at each minimum and top. Structures, and every value that names no other method, are from r²SCAN+rVV10 on Γ alone, at its own lattice constant. The values of HSE06+rVV10, rev-vdW-DF2, RPBE are single points at those structures, and not their own minima or saddles. HSE06's rVV10 has our DFT code's own fitted damping. RPBE has no dispersion. Each value under energies includes the change that r²SCAN+rVV10 gave on a Γ-centred 3×3 k-mesh. The periodic cell is neutral, with one guest, and the sheet free-standing, with no substrate, metal film or field. Energies are static, with no zero-point or thermal terms, and with collinear spin and no spin–orbit coupling.", "search": "The learned potential PET-MAD-S 1.6 proposed the structures: it dropped the atom on up to ten spots of each face (or of one, where they're alike) and put it at 16 random places in the sheet, all within 2.4 Å of the cell's middle, and relaxed 6 ways through, of which 2 had their minima relaxed in DFT. The minima and tops given here were then relaxed in r²SCAN+rVV10, with every atom free and the cell fixed, the tops by a climbing elastic band. The atom was also dropped on any of the usual sites that those lacked in r²SCAN+rVV10 itself. The path is the lowest over all those hops, which may be joined through copies by symmetry. Hops that looked far lower than the highest weren't climbed. No path was tried on which the atom stays behind in place of one of the sheet's, so a lower route may exist.", "lab_check": "The barriers are unchecked, as we found no measured one for a metal's passage through a known opening. Against related measurements, mostly on supported sheets or bulk crystals, r²SCAN+rVV10 missed two of our marks. Taking a top under the free atom's energy plus 0.3 eV as passable, it gave 4 of 5 reported outcomes (3 of them inferred with DFT's help), but not the only one that was blocked, Au at bilayer silica. For K on graphene it gave a binding 46% (0.46 eV) stronger, and a height just over 7% lower, than those on graphite, against marks of 25% and 7%. It met our marks on 6 bond lengths in graphene's holes (1.2% off on average; 4 are EXAFS fits of N-doped carbon powders) and on adatoms' sites and magnetism (5 of 6 right, but not Co's site).", "known_errors": "The search can miss a lower path or minimum. A second one, with other random starts and twice the effort, moved 5 of 58 random cases' barriers by over 0.1 eV: one down by 0.4 eV (53%), and four up by 8 to 14%. Another learned potential led DFT to a barrier over 0.1 eV lower in 2 of 27 (by 4 to 5%), and to such a deeper minimum in 1 of 28 (by 7% of its binding). Cells about twice as large moved 10 barriers by 0.05 eV on average (1.5% of their mean, but 45% of the smallest), and their binding energies by up to 7%, though the cases that depend most on the k-mesh weren't among them. In 4 cases VASP, on the same structures, differed by up to 0.02 eV in the barrier (at most 8%) and up to 0.13 eV in the binding energy (29% of that one).", "definitions": "A minimum counts if the guest has pulled none of the sheet's atoms from its place, or else only where no other was found. A landing is the lowest such one that an atom dropped from that side relaxed into, which can lie within the sheet, or at which the proposed paths stopped at over 1.9 Å from the middle on that side, if the way from there has the same top. A barrier is the path's top over that landing, so it leaves out the energy to get away again afterwards. The binding energy is the free atom's and the empty sheet's, less that of the deepest minimum that counts, which needn't lie on the path. A height is over the sheet's middle plane, as that lies about the atom. The solid metal is fcc Ca.", "doubts": ["Some of these results are doubtful; see the notes after them."], "empty_sheet": {"cell": "Hf16S32", "unstrained_lattice_constant_A": 3.633, "faces_are_alike": true, "widest_straight_channel_radius_to_the_nuclei_A": 1.21, "cell_moment_muB": {"r²SCAN+rVV10": 0.0, "HSE06+rVV10": 0.0, "rev-vdW-DF2": 0.0, "RPBE": 0.0}, "highest_filled_and_lowest_empty_level_from_the_upper_vacuum_eV": {"r²SCAN+rVV10": [-6.69, -5.09], "HSE06+rVV10": [-7.04, -4.94]}}, "free_atom_moment_muB": {"r²SCAN+rVV10": 0.0, "HSE06+rVV10": 0.0, "rev-vdW-DF2": 0.0, "RPBE": 0.0}, "outcome": "In r²SCAN+rVV10 the cell's moment is 2 μB at the upper landing and 0 at the top, so the barrier assumes that the spin changes freely on the way.", "energies": {"barrier_from_above_eV": {"r²SCAN+rVV10": 5.37, "HSE06+rVV10": 5.35, "rev-vdW-DF2": 4.87, "RPBE": 4.88}, "binding_energy_eV": {"r²SCAN+rVV10": 3.68, "HSE06+rVV10": 3.24, "rev-vdW-DF2": 3.47, "RPBE": 2.97}, "top_over_the_free_atom_eV": {"r²SCAN+rVV10": 1.69, "HSE06+rVV10": 2.1, "rev-vdW-DF2": 1.4, "RPBE": 1.91}, "deepest_minimum_over_the_solid_metal_eV": {"r²SCAN+rVV10": -1.44}, "top_over_the_solid_metal_eV": {"r²SCAN+rVV10": 3.93}}, "agreement": {"barrier_from_above": "The 4 functionals span 0.50 eV (9% of r²SCAN+rVV10's value), and agree on the sign.", "binding_energy": "The 4 functionals span 0.71 eV (19% of r²SCAN+rVV10's value), and agree on the sign.", "top_over_the_free_atom": "The 4 functionals span 0.70 eV (41% of r²SCAN+rVV10's value), and agree on the sign."}, "rates": {"about": "log₁₀ of the passages a second of an atom at the upper landing, by Arrhenius's law with an assumed, and not calculated, attempt frequency of 10¹³ per second. It leaves out getting away on the far side, and the atom's leaving by easier ways.", "at_100_C": {"r²SCAN+rVV10": -59.5, "HSE06+rVV10": -59.3, "rev-vdW-DF2": -52.8, "RPBE": -52.9, "spread_in_decades": 6.8}, "at_400_C": {"r²SCAN+rVV10": -27.2, "HSE06+rVV10": -27.1, "rev-vdW-DF2": -23.5, "RPBE": -23.5, "spread_in_decades": 3.7}}, "landing_from_above": {"height_A": 3.01, "nearest_neighbours_A": {"S": [2.6, 2.6, 2.6]}, "guest_hirshfeld_moment_muB": 0.03, "guest_bader_charge_e": 1.53, "largest_move_of_a_sheet_atom_A": 0.14, "cell_moment_muB": {"r²SCAN+rVV10": 2.0, "HSE06+rVV10": 2.0, "rev-vdW-DF2": 2.0, "RPBE": 2.0}, "about_the_moments": "On the finer k-mesh r²SCAN+rVV10 gives the cell 0.0 μB, so these moments, and the splitting of any levels, come partly from the coarser one.", "highest_filled_and_lowest_empty_level_from_the_upper_vacuum_eV": {"r²SCAN+rVV10": [-3.97, -3.88], "HSE06+rVV10": [-3.99, -3.73]}}, "top_of_the_path": {"height_A": -0.0, "nearest_neighbours_A": {"S": [2.7, 2.7, 2.76, 2.76, 2.86, 2.86], "Hf": [2.79, 2.79, 3.33, 3.33]}, "guest_hirshfeld_moment_muB": 0.0, "guest_bader_charge_e": 1.33, "sheet_bonds_opened": ["Hf–S from 2.54 to 4.90 Å", "Hf–S from 2.54 to 4.90 Å"], "largest_move_of_a_sheet_atom_A": 1.48, "cell_moment_muB": {"r²SCAN+rVV10": 0.0, "HSE06+rVV10": 0.0, "rev-vdW-DF2": 0.0, "RPBE": 0.0}, "about_the_moments": "On the finer k-mesh r²SCAN+rVV10 gives the cell 0.22 μB, so these moments, and the splitting of any levels, come partly from the coarser one.", "highest_filled_and_lowest_empty_level_from_the_upper_vacuum_eV": {"r²SCAN+rVV10": [-5.15, -4.99], "HSE06+rVV10": [-5.19, -4.84]}, "energy_of_bending_the_sheet_alone_eV": 4.86}, "path": {"about": "From above to below, in r²SCAN+rVV10, without the finer mesh. Energies count from the landing from above, and the images' include the smearing's entropy.", "steps": [{"minimum_eV": 0.0, "height_A": 3.01, "nearest_neighbours_A": {"S": [2.6, 2.6, 2.6]}}, {"hop": "climbed", "top_eV": 4.93, "images_height_A": [3.01, 3.19, 3.11, 1.82, -0.0, -1.79, -3.11, -3.22, -3.01], "images_eV": [0.0, 0.27, 1.59, 3.62, 4.93, 3.65, 1.62, 0.21, 0.0], "images_cell_moment_muB": [2.0, 2.0, 0.0, 0.0, 0.0, 0.0, 0.0, 2.0, 2.0]}, {"minimum_eV": 0.0, "height_A": -3.01, "nearest_neighbours_A": {"S": [2.6, 2.6, 2.6]}}]}, "structures": {"about": "Cartesian positions in Å, from r²SCAN+rVV10, of the guest and of 24 of the sheet's atoms about its way.", "cell": [[14.533, 0.0, 0.0], [-7.267, 12.586, 0.0], [0.0, 0.0, 17.0]], "empty": ["Hf -0.91 1.57 0.00", "S 0.91 0.52 1.44", "S -0.91 -0.52 -1.44", "S -0.91 3.67 1.44", "S -2.72 2.62 -1.44", "Hf 0.91 -1.57 0.00", "S 2.73 -2.62 1.44", "S 0.91 -3.67 -1.44", "Hf 2.72 1.57 0.00", "S 4.54 0.53 1.44", "S 2.73 -0.52 -1.44", "Hf 0.91 4.72 0.00", "S 2.72 3.67 1.44", "S 0.91 2.62 -1.44", "Hf 4.54 -1.57 0.00", "S 4.54 2.62 -1.44", "S -4.54 -2.62 1.44", "Hf -4.54 1.57 0.00", "S -2.73 0.53 1.44", "S -4.54 -0.52 -1.44", "Hf -0.91 -4.72 0.00", "Hf -2.72 -1.57 0.00", "S -0.91 -2.62 1.44", "S -2.72 -3.67 -1.44"], "landing_from_above": ["Ca -0.91 -0.53 2.97", "Hf -0.91 1.63 -0.12", "S 0.91 0.52 1.44", "S -0.91 -0.52 -1.46", "S -0.91 3.64 1.42", "S -2.75 2.63 -1.47", "Hf 0.96 -1.60 -0.12", "S 2.69 -2.60 1.43", "S 0.90 -3.70 -1.47", "Hf 2.79 1.61 -0.03", "S 4.52 0.52 1.47", "S 2.75 -0.51 -1.47", "Hf 0.91 4.73 0.01", "S 2.71 3.66 1.47", "S 0.94 2.63 -1.47", "Hf 4.56 -1.57 0.01", "S 4.57 2.64 -1.43", "S -4.51 -2.60 1.42", "Hf -4.61 1.61 -0.03", "S -2.73 0.52 1.43", "S -4.56 -0.50 -1.47", "Hf -0.91 -4.80 -0.03", "Hf -2.78 -1.60 -0.13", "S -0.91 -2.62 1.43", "S -2.72 -3.70 -1.47"], "top_of_the_path": ["Ca 0.00 0.00 0.00", "Hf -0.98 2.26 1.31", "S 0.93 1.05 2.31", "S -0.93 -1.05 -2.31", "S -1.02 4.44 2.16", "S -2.39 2.65 -0.87", "Hf 0.98 -2.26 -1.31", "S 2.39 -2.65 0.87", "S 1.02 -4.44 -2.16", "Hf 2.74 1.77 0.67", "S 4.59 0.37 1.61", "S 2.54 -0.24 -1.29", "Hf 0.92 4.93 0.37", "S 2.83 3.97 1.82", "S 0.69 2.61 -0.59", "Hf 4.43 -1.55 -0.09", "S 4.37 2.57 -1.13", "S -4.37 -2.57 1.13", "Hf -4.43 1.55 0.09", "S -2.54 0.24 1.29", "S -4.59 -0.37 -1.61", "Hf -0.92 -4.93 -0.37", "Hf -2.74 -1.77 -0.67", "S -0.69 -2.61 0.59", "S -2.83 -3.97 -1.82"]}, "notes_on_the_results": {"doubts": ["The finer k-mesh moved r²SCAN+rVV10's barrier from 4.93 to 5.37 eV, so it probably depends on the cell's size too. On that mesh the guest leaves a band partly filled, which at this coverage costs an energy that a lone atom wouldn't pay."]}, "run_times": ["relaxation with r²SCAN+rVV10 in our DFT code (3 atoms): 8 s on 8 vCPUs (AMD EPYC).", "starting structures, relaxed by the learned potential PET-MAD-S 1.6 (48 atoms): 26 s on 4 vCPUs (AMD EPYC).", "r²SCAN+rVV10 relaxations in our DFT code, with searches for lower electronic states, 6 runs (48 to 49 atoms): 41 to 324 s each on 16 vCPUs (AMD EPYC, Intel Xeon).", "a search for resting places and paths, by the learned potential PET-MAD-S 1.6 (49 atoms): 485 s on 8 vCPUs (AMD EPYC).", "r²SCAN+rVV10 climbing elastic band in our DFT code, with a search for lower electronic states at its top, 2 runs (49 atoms): 893 to 1,135 s each on 16 vCPUs (AMD EPYC).", "single points in our DFT code, with searches for lower electronic states, by r²SCAN+rVV10, rev-vdW-DF2, RPBE, 4 runs (1 to 49 atoms): 56 to 707 s each on 16 vCPUs (AMD EPYC, Intel Xeon).", "HSE06+rVV10 single point in our DFT code, started from r²SCAN+rVV10's, with searches for lower electronic states, 2 runs (49 atoms): 32 to 38 s each on one H100.", "single points in our DFT code, with searches for lower electronic states, by r²SCAN+rVV10 (48 atoms): 35 s on 16 vCPUs (AMD EPYC).", "HSE06+rVV10 single point in our DFT code, started from r²SCAN+rVV10's, with searches for lower electronic states, 2 runs (1 to 48 atoms): 23 to 24 s each on one H200.", "r²SCAN+rVV10 relaxation of the solid metal in our DFT code (1 atoms): 32 s on 8 vCPUs (AMD EPYC)."]}